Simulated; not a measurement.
{"formula": "Y3NiGe3", "space_group": "C2/m", "property": "relaxed structure and formation energy", "method": {"name": "r²SCAN", "program": "dft", "known_error": "On alloys and other crystals with few anions or none in our tests, it missed measured formation enthalpies by 0.05 eV per atom and volumes by 1.5% on average. Its competing phases and elements may have used any of our builds. Put on one zero, their energies agreed within 0.13 meV per atom in nine of ten, but about one magnetic run in fifty ended in another state."}, "notes": ["A learned potential took the relaxation's first steps, and DFT finished it. No distortion of lower symmetry was looked for, except any that an order of spins or orbitals brings, so the crystal may be unstable against one.", "The hull is built from a list of measured and predicted phases of these elements, in the same method. Most of those were relaxed by a learned potential and then loosely by DFT, which in a few left the potential's cell as it was.", "In our tests the cohesive energies of 22 transition metals missed by 0.4 eV per atom on average, and a compound carries its elements' errors in proportion.", "The states at the Fermi level are averaged over about 0.1 eV.", "A label such as Y1 counts that element's sites, in the structure's order.", "The formation energy is relative to hcp Y (ferromagnetic in r²SCAN, unlike the real metal; the moments lower that metal by about 40 meV per Y atom), ferromagnetic fcc Ni and diamond Ge.", "Our list of phases has no other structure of this formula, so none was compared."], "values": {"formation_energy_eV_per_atom": -0.912, "energy_above_hull_meV_per_atom": 6, "cohesive_energy_eV_per_atom": 5.01, "band_gap_eV": 0.0, "states_at_fermi_level_per_eV_per_atom": 0.5, "unenhanced_sommerfeld_coefficient_mJ_per_K2_per_mol_of_atoms": 1.18, "density_g_per_cm3": 6.25, "volume_Å3_per_atom": 20.62, "magnetic_order": "none", "dimensions_of_bonding": 3, "is_polar": false, "nearest_neighbours_Å": {"Ni–Ge": 2.4, "Ge–Ge": 2.66, "Y–Ge": 2.9}, "neighbours": {"Y1": "7 Ge at 2.93 to 3.21 Å, 4 Ni (2 at 3.04, 1 at 3.09 and 1 at 3.11 Å) and 4 Y (1 at 3.54, 1 at 3.60 and 2 at 3.69 Å)", "Y2": "7 Ge at 2.90 to 3.17 Å and 6 Y at 3.49 to 3.83 Å", "Y3": "6 Ge (3 at 2.94, 2 at 3.04 and 1 at 3.08 Å), 2 Ni at 3.15 Å and 6 Y at 3.50 to 3.72 Å", "Ni": "4 Ge (2 at 2.40, 1 at 2.49 and 1 at 2.59 Å) and 6 Y at 3.04 to 3.15 Å", "Ge1": "3 Ni (2 at 2.40 and 1 at 2.59 Å), 1 Ge at 2.86 Å and 6 Y at 2.94 to 3.21 Å", "Ge2": "2 Ge at 2.66 and 2.78 Å and 7 Y at 2.90 to 3.17 Å", "Ge3": "1 Ni at 2.49 Å, 1 Ge at 2.66 Å and 7 Y (2 at 2.93, 4 at 3.04 and 1 at 3.08 Å)"}, "shortest_distances_of_other_pairs_Å": {"Ni–Ni": 3.5}, "lowest_mixture_of_other_formulas": [{"formula": "Y3Ni2Ge3", "space_group": "Cmcm", "share_of_atoms": 0.571, "formation_energy_eV_per_atom": -0.875, "structure_is_by_analogy": true}, {"formula": "YGe", "space_group": "Cmcm", "share_of_atoms": 0.429, "formation_energy_eV_per_atom": -0.977, "structure_is_from": "the Materials Project"}], "energy_above_that_mixture_meV_per_atom": 6}, "structure": {"cell": {"a": 10.538, "b": 4.219, "c": 13.85, "beta": 110.34}, "sites": [["Y", "4i", 0.0328, 0, 0.3831], ["Y", "4i", 0.0977, 0, 0.9211], ["Y", "4i", 0.2468, 0, 0.2297], ["Ni", "4i", 0.2528, 0, 0.6015], ["Ge", "4i", 0.3553, 0, 0.4562], ["Ge", "4i", 0.3736, 0, 0.9223], ["Ge", "4i", 0.4568, 0, 0.7613]], "relaxed_in": "r²SCAN", "before_relaxation": {"source": "a calculated one from the Alexandria database", "space_group": "C2/m", "cell": {"a": 10.58, "b": 4.241, "c": 13.886, "beta": 110.22}, "sites": [["Y", "4i", 0.031, 0, 0.3821], ["Y", "4i", 0.0985, 0, 0.921], ["Y", "4i", 0.2458, 0, 0.2289], ["Ni", "4i", 0.2546, 0, 0.6015], ["Ge", "4i", 0.3565, 0, 0.4561], ["Ge", "4i", 0.3752, 0, 0.9234], ["Ge", "4i", 0.4587, 0, 0.7617]]}}, "notes_on_the_results": {"notes": ["The relaxed crystal is itself among the listed phases, one from Alexandria.", "No lower state came from starting with parallel or opposed spins."]}, "run_times": {"relaxation_and_ground_state": ["The learned potential PET-OMat, first guess at the structure, which DFT may not use (14 atoms): 8 s on 4 vCPUs (Intel Xeon).", "r²SCAN single point, 7 runs: from 22 s (14 atoms, 144 k-points, light settings) to 4.0 min (28 atoms, 72 k-points, spin-polarised, light settings) on 4 vCPUs, summing to 8.7 min.", "r²SCAN single point, 5 runs: from 12 s (14 atoms, 120 k-points, spin-polarised, light settings) to 36 s (28 atoms, 60 k-points, spin-polarised, light settings) on 16 vCPUs, summing to 2.0 min.", "r²SCAN relaxation (14 atoms, 144 k-points, 6 steps): 76 s on 4 vCPUs (Intel Xeon 6975P-C).", "r²SCAN single point with band energies (14 atoms, 144 k-points, bands at 236 k-points): 70 s on 4 vCPUs (Intel Xeon Platinum 8488C).", "Together these used 76 vCPU-minutes."]}}